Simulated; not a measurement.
{"formula": "Hg2PdPuO6", "space_group": "C2/m", "property": "refractive index and optical absorption", "method": {"name": "r²SCAN by independent particles, moved to HSE06's gap, without excitons, local fields, phonons or spin–orbit coupling", "program": "dft", "known_error": "We have no test on magnets, and in our tests on 54 other crystals with direct gaps over 1.2 eV, it missed the refractive index measured below the gap by 3% on average."}, "notes": ["Spin–orbit coupling, which is left out, splits a partly filled f shell, and may change the gap and this spectrum markedly.", "The onsets share the error of HSE06's gap. We have no test on such magnets, and in our tests on four magnetic dioxides of actinides HSE06 missed the measured gap by 0.3 eV on average.", "The remaining notes are on the crystal's structure and ground state.", "A partly filled 5f shell has several states in r²SCAN, and a calculation can end in one that is up to 0.1 eV per atom above the lowest, with another gap and another ranking of the magnetic orders.", "r²SCAN puts the filled 5f levels of plutonium too high and the empty ones too low, so the real gap may be much wider than r²SCAN's, as it was by 1.5 to 2 eV in our tests of three dioxides.", "r²SCAN can choose the wrong magnetic order, or give one to a crystal that really has none."], "caution": "Some of these results are doubtful; see the notes after them.", "structure": {"cell": {"a": 10.639, "b": 5.719, "c": 4.895, "beta": 111.66}, "sites": [["Hg", "4i", 0.2176, 0, 0.6984], ["Pd", "2a", 0, 0, 0], ["Pu", "2d", 0, 0.5, 0.5], ["O", "4i", 0.3374, 0, 0.1676], ["O", "8j", 0.091, 0.2327, 0.3122]], "relaxed_in": "r²SCAN", "starting_structure": "a calculated one from the Alexandria database"}, "values": {"refractive_index_at_long_wavelengths": 2.72, "electronic_permittivity": 7.4, "refractive_index_at_589_nm": 3.37, "refractive_index_at_589_nm_by_polarisation": {"nearly perpendicular to the bc plane": 3.02, "at 23° from c": 3.49, "at 22° from b": 3.58}, "birefringence_at_long_wavelengths": 0.365, "birefringence_at_589_nm": 0.56, "abbe_number": null, "onset_of_direct_absorption_at_1_per_μm_eV": 2.01, "onset_above_band_gap_eV": 0.01, "onset_of_direct_absorption_at_10_per_μm_eV": 2.18, "direct_absorption_at_589_nm_per_μm": 5.7, "efficiency_of_an_ideal_solar_cell_0.5_μm_thick_by_direct_absorption_percent": 22.3}, "ground_state": {"method": "r²SCAN", "program": "dft", "energy_above_hull_meV_per_atom": 103, "magnetic_order": "antiferromagnetic"}, "notes_on_the_results": {"notes": ["Every transition is moved up by 1.02 eV, which makes the least direct gap 2.01 eV, as in HSE06. That is also its band gap, to within 0.02 eV.", "The transition across r²SCAN's least direct gap is weak: its Kane energy 2|p|²/m is 0.14 eV, as a mean over polarisations. The first transition at that point whose mean Kane energy is 1 eV or more lies 1.73 eV higher.", "Some polarisation reaches 1 per μm at 2.01 eV, and at 2.17 eV all of them do, a spread of 0.17 eV. The first polarisation lies at 6° from b and the last at 45° from a, 90° apart.", "Up to 9 eV, the mean ε₂, smoothed by 0.1 eV, has peaks of 3.4 at 2.3 eV, 7.0 at 3.7 eV and 7.5 at 6.1 eV.", "Light of 589 nm lies above the direct gap, so the index there is the real part of a complex one, which we haven't tested and which can change fast with the wavelength. The mean index doesn't rise from 656 nm to 486, where it is 3.10 and 3.03, so it has no Abbe number.", "Sunlight (AM1.5G) offers 14.7 mA/cm² above the band gap of 2.00 eV, of which a film 500 nm thick on a mirror, with no reflection at its front, absorbs 14.3. With only the radiative loss of a perfect absorber with that gap, a film's efficiency would be 22.3%. That is as uncertain as the absorption near the edge.", "The shift exceeds the gap that it corrects, so the strength of the absorption near the edge is uncertain. Where that absorption is strong, the index is uncertain too, even at long wavelengths. In a magnet one shift for all transitions is crude, and those within an ion's own shell, which colour many such crystals, are missing. With Pu, spin–orbit coupling could lower the edge by anything from almost nothing to about 1.2 eV, and no value from this spectrum is corrected for that. If p, d or f levels of Hg and Pu form a band edge, spin–orbit coupling mixes them, which can brighten a weak or forbidden transition, though not one that parity forbids, and can shrink the spread between polarisations. r²SCAN misplaces the f levels of Pu, so the transitions from or to them are unreliable.", "The remaining notes are on the crystal's structure and ground state.", "The ground state's moments on plutonium are the spins alone, without the orbital moments that spin–orbit coupling brings. The real moments on plutonium, and their order, may be quite different, or they may vanish."]}, "run_times": {"this_property": ["HSE06 single point with band energies, 2 runs (20 atoms, 30 k-points, bands at 7 k-points, spin-polarised): 12 to 22 min each on 16 vCPUs (Intel Xeon).", "PBEsol+U single point, 6 runs (20 atoms, 12 k-points, spin-polarised): 38 to 57 s each on 4 vCPUs (Intel Xeon), summing to 4.6 min.", "PBEsol+U search for the lowest filling of the orbitals (20 atoms, 12 k-points, spin-polarised, light settings): 3.0 min on 4 vCPUs (Intel Xeon).", "r²SCAN single point with independent-particle optics, 2 runs (20 atoms, 168 k-points, spin-polarised): 90 s (1 k-point for the optics, 60 empty bands) and 55 min (94 empty bands, k·p interpolation between the k-points) on 16 vCPUs.", "Together these used 25 vCPU-hours."]}}